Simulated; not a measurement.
{"formula": "BaSi7P10", "space_group": "P1", "property": "point defect", "of": {"defect": "S on P's site", "site": ["P", "1a", 0.5436, 0.1678, 0.9136]}, "method": {"name": "r²SCAN supercell at one k-point, searched from several starting structures in PBEsol, corrected for its size, and set against HSE06's band edges", "program": "VASP 6.6.1, with our DFT code for the band edges and the permittivity, and pydefect 0.10.1 for the correction", "known_error": "Twenty donors' levels were 0.15 eV from measured ones on average, but the seven deeper than 0.1 eV were 0.4 off and the worst 1.4; formation energies were 0.5 eV off for Schottky and Frenkel pairs, nearly all in halides, and a like calculation of neutral oxygen vacancies was 0.8 eV off."}, "notes": ["Only the nearest neighbours are listed, so longer bonds may be left out."], "caution": "Some of these results are doubtful; see the notes after them.", "structure": {"cell": {"a": 6.218, "b": 8.157, "c": 8.203, "alpha": 106.8, "beta": 98.75, "gamma": 105.32}, "sites": [["Ba", "1a", -0.002, 0.0011, 0.0004], ["Si", "1a", 0.0407, 0.825, 0.4482], ["Si", "1a", 0.2354, 0.586, 0.0878], ["Si", "1a", 0.4145, 0.2986, 0.7394], ["Si", "1a", 0.4861, 0.6427, 0.5236], ["Si", "1a", 0.5692, 0.0114, 0.3634], ["Si", "1a", 0.6651, 0.3833, 0.1722], ["Si", "1a", 0.9463, 0.4645, 0.6196], ["P", "1a", 0.1008, 0.3566, 0.8182], ["P", "1a", 0.2087, 0.7265, 0.6459], ["P", "1a", 0.2784, 0.092, 0.4575], ["P", "1a", 0.3527, 0.4327, 0.2535], ["P", "1a", 0.4493, 0.8453, 0.0837], ["P", "1a", 0.5436, 0.1678, 0.9136], ["P", "1a", 0.6659, 0.554, 0.7262], ["P", "1a", 0.7554, 0.9069, 0.5576], ["P", "1a", 0.8352, 0.255, 0.3486], ["P", "1a", 0.9178, 0.6393, 0.1659]], "relaxed_in": "r²SCAN", "starting_structure": "a calculated one from the Open Quantum Materials Database"}, "values": {"host_band_gap_eV": 1.38, "stable_charges": [1, 0], "transition_levels": [{"charges": "+1/0", "above_valence_band_eV": 1.35, "below_conduction_band_eV": 0.03, "kind": "shallow donor"}], "formation_energy_with_fermi_level_at_valence_band_top_eV": {"+1": -0.57, "0": 0.78}, "formation_energy_with_fermi_level_in_mid_gap_eV": 0.12, "growth_for_these_energies": {"favours_the_defect": "most", "chemical_potentials_from_elements_at_0_K_eV": {"S": -1.35, "P": -0.11}, "in_equilibrium_with": ["solid SiP from the Materials Project", "solid SiP₂ from the Materials Project", "solid Ba₂SiS₄ from the Materials Project"]}}, "ground_state": {"method": "r²SCAN", "program": "our DFT code", "energy_above_hull_meV_per_atom": 0, "magnetic_order": "none"}, "notes_on_the_results": {"notes": ["Charges from +1 to −1 were calculated, in a supercell of 54 atoms whose images lie 9.6 Å apart. There, at one mean-value k-point, away from Γ, VASP relaxed twelve defect structures with PBEsol, and then, with r²SCAN, the best at each charge that the defect held. A relaxation stops, often at its first step in the second functional, once it is predicted to gain under 4 meV more in the first or 8 meV in the second, and that gain is counted. One that runs out of steps may have up to 50 meV left. The size correction (after Kumagai and Oba) uses a static permittivity of 13.2 to 14.4 by axis. Of three sites it is on the one that is lowest at a charge of +1, by 0.79 and 0.81 eV in PBEsol. Its other charges were started only there, and on another site its levels may differ. Of the ten sites that P has, only three were calculated.", "Aligned by the mean electrostatic potential, HSE06's valence-band top lies 0.29 eV below r²SCAN's, and its conduction-band bottom 0.09 eV above r²SCAN's, whose gap is 1.00 eV with the supercell's settings. Unless it is said below, a deep level stays put while those edges move, so its depth changes by that edge's shift.", "The level (+1/0) is shallow: no deeper state of its electron was found by a search that began in PBEsol, and a hydrogen-like model with a calculated band mass of 0.38 free-electron masses binds it by roughly 0.027 eV.", "At a charge of +1, it has 2 Si at 2.18 Å, where P had 2 Si at 2.19 Å.", "At a charge of −1 the extra electrons spread widely from each of the search's usual starting structures that settled in PBEsol, whose conduction band lies too low. So four distorted starting structures were relaxed again at a k-point where that band lies 0.40 eV higher. None gave a settled structure with those electrons localised in the gap. A DX centre isn't ruled out.", "With the Fermi level less than 0.57 eV above the valence-band top its energy is below zero, so it would form until it had pushed the Fermi level back.", "The remaining notes are on the crystal's structure and ground state.", "At its size, the gap in r²SCAN is typically 20 to 40% too narrow, by our tests, and can be under half the real one."]}, "run_times": {"this_property": ["Our DFT code, r²SCAN single point (18 atoms, 36 k-points): 16 s on 4 vCPUs (AMD EPYC).", "Our DFT code, HSE06 single point with band energies (18 atoms, 45 k-points, bands at 5 k-points): 11 min on 32 vCPUs (AMD EPYC).", "Our DFT code, r²SCAN single point with band energies (18 atoms, 60 k-points, bands at 4 k-points): 9 s on 16 vCPUs (AMD EPYC).", "Our DFT code, r²SCAN DFPT Γ-point phonons, permittivity and Born charges with their ground state (18 atoms, 80 k-points, further k-points of its own for the field's response): 3.5 min on 16 vCPUs (AMD EPYC).", "pydefect, finite-size charge corrections, 11 runs: 2 to 4 s each on 4 vCPUs, summing to 28 s.", "Its runs, timed or not, include those on the perfect crystal, and any on an element, but not those behind its hull of competing phases."]}}